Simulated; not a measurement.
{"formula": "KCeVO5", "space_group": "C2/c", "property": "Bader charges", "method": {"name": "r²SCAN, with Bader's analysis of the density", "program": "our DFT code", "known_error": "In our tests on over 100 crystals, our DFT code's and VASP's mean charges of an element differed by 0.01 e in the median, and by about 0.3 e at most, in perchlorates, where our DFT code's match a calculation with all the electrons."}, "notes": ["A Bader charge is not an oxidation state: in a salt it's usually smaller, and in an alloy it also counts how the atoms share the space.", "Our own script averages the atoms' charges, and gives any maximum of the density on a bond between two like atoms of a non-metal or metalloid to those atoms.", "The remaining notes are on the crystal's structure and ground state.", "In our tests on thirteen oxides of pentavalent V, the gap in r²SCAN was from 13% narrower than the measured one to 30% wider, and more often wider."], "structure": {"cell": {"a": 7.44, "b": 9.875, "c": 7.909, "beta": 113.51}, "sites": [["K", "4e", 0, 0.335, 0.25], ["Ce", "4a", 0, 0, 0], ["V", "4e", 0, 0.6836, 0.25], ["O", "4e", 0, 0.0705, 0.25], ["O", "8f", 0.0931, 0.2157, 0.6261], ["O", "8f", 0.1776, 0.4203, 0.8967]], "relaxed_in": "r²SCAN", "starting_structure": "a calculated one from the Alexandria database"}, "values": {"mean_charges_e": {"K": 0.87, "Ce": 2.43, "V": 2.27, "O": -1.11}, "mean_basin_volumes_Å3": {"K": 19.9, "Ce": 16.2, "V": 7.7, "O": 17.9}}, "ground_state": {"method": "r²SCAN", "program": "our DFT code", "energy_above_hull_meV_per_atom": 42, "magnetic_order": "none"}, "run_times": {"this_property": ["Our DFT code, r²SCAN single point with Bader charges (16 atoms, 180 k-points): 12 s on 16 vCPUs (AMD EPYC)."]}}